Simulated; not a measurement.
{"formula": "Sr3MgAl", "space_group": "Cmcm", "property": "electric field gradients and quadrupole couplings", "method": {"name": "r²SCAN", "program": "dft", "known_error": "In our tests on 74 crystals, 83 quadrupole couplings of various elements lay typically 10% from the measured ones, and within 25% four times in five, though small ones can be far off."}, "notes": ["The gradients are for atoms at rest. Vzz is the tensor's principal value of largest size. A coupling is the size of eQVzz/h, for the isotope's tabulated quadrupole moment Q (Stone, IAEA, INDC(NDS)-0833, 2021). A site's number counts its element's sites in the structure's order."], "caution": "Some of these results are doubtful; see the notes after them.", "structure": {"cell": {"a": 5.788, "b": 22.522, "c": 5.786}, "sites": [["Sr", "4c", 0, 0.0742, 0.25], ["Sr", "4c", 0, 0.2497, 0.25], ["Sr", "4c", 0, 0.4257, 0.25], ["Mg", "4c", 0, 0.6627, 0.25], ["Al", "4c", 0, 0.8386, 0.25]], "relaxed_in": "r²SCAN", "starting_structure": "a calculated one from the Alexandria database"}, "values": {"sites": {"Sr1": {"Vzz_1e21_V_per_m2": -1.57, "asymmetry": 0.16, "isotope": "87Sr", "quadrupole_coupling_size_MHz": 11.6, "highest_NQR_line_MHz": 1.93}, "Sr2": {"Vzz_1e21_V_per_m2": 0.99, "asymmetry": 0.03, "isotope": "87Sr", "quadrupole_coupling_size_MHz": 7.33, "highest_NQR_line_MHz": 1.22}, "Sr3": {"Vzz_1e21_V_per_m2": 1.51, "asymmetry": 0.21, "isotope": "87Sr", "quadrupole_coupling_size_MHz": 11.1, "highest_NQR_line_MHz": 1.85}, "Mg": {"Vzz_1e21_V_per_m2": -0.19, "asymmetry": 0.02, "isotope": "25Mg", "quadrupole_coupling_size_MHz": 0.897, "highest_NQR_line_MHz": 0.269}, "Al": {"Vzz_1e21_V_per_m2": 0.4, "asymmetry": 0.22, "Vzz_axis": "along b", "isotope": "27Al", "quadrupole_coupling_size_MHz": 1.43, "highest_NQR_line_MHz": 0.425}}}, "ground_state": {"method": "r²SCAN", "program": "dft", "energy_above_hull_meV_per_atom": 60, "magnetic_order": "none"}, "notes_on_the_results": {"notes": ["By Löwdin's projections, Al's p orbital along the axis of Vzz holds 0.85 electrons, and the two across it 0.87 each on average. These counts move charge from anions to cations, so they compare only between sites with like neighbours, and to about 0.03 electron. In our tests an imbalance of under 0.2 electron followed the gradient poorly.", "At Sr1, Sr2, Sr3 and Mg, a coarser mesh of k-points may change the gradient by up to a quarter, or by 0.04 × 10²¹ V/m² where it is small."]}, "run_times": {"this_property": ["r²SCAN single point with electric field gradients, 2 runs (10 atoms): 13 s (512 k-points) and 23 s (1,050 k-points) on 16 vCPUs (AMD EPYC).", "r²SCAN single point (10 atoms, 280 k-points): 13 s on 16 vCPUs (AMD EPYC).", "Together these used 13 vCPU-minutes."]}}